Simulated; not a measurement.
{"formula": "Sr2Cu2Al", "space_group": "C2/c", "property": "orbital make-up of the electronic states", "method": {"name": "r²SCAN, with Löwdin's projections of the states", "program": "our DFT code", "known_error": "In our tests on 61 crystals, our DFT code and VASP agreed within 0.05 eV on a centre and 1 point on a share nine times in ten, but another choice of orbitals often changes a share by 10 to 60% of itself, and typically moves a centre by 0.1 eV, or by 0.3 for an early metal's d and 0.7 for a metal's p."}, "notes": ["Our DFT code projects the states on free atoms' orbitals, made orthogonal by Löwdin's method, and our own script averages over energy, so counts and shares are approximate.", "A shell's centre is the mean energy of the middle 80% of its filled states, over all its element's atoms, and its marks are the means around their 10% and 90% points. Its count includes its share of the bonds, so a formally empty shell has one too.", "Energies are from the Fermi level, and states are counted down to −12 eV, or −17 for Al 3p. A shell may have gaps between its marks, so its centre is a mean and needn't be a level. Weight in a distant band can pull a mark far out, and the centre too.", "Densities of states are of both spins, and are converged to about 5%, except beside narrow peaks and in dips. Those at the Fermi level are averaged over about 0.1 eV, so beside a steep edge they take in its tail.", "The rest of the states lies in shells that aren't named, such as most elements' outer s, or in no orbital, as between the atoms. Most metals' empty p shells aren't projected on, so their neighbours' counts and shares take in part of that weight.", "The empty d shell of Sr is projected on for the shares, and not for the counts.", "The d shell of Sr is wide enough to take in part of the neighbours' states, so its weight at the Fermi level can be too high."], "caution": "The crystal's structure or ground state is in some doubt; see the notes after the results.", "structure": {"cell": {"a": 10.353, "b": 6.039, "c": 8.15, "beta": 102.09}, "sites": [["Sr", "8f", 0.1561, 0.1146, 0.1562], ["Cu", "8f", 0.1058, 0.393, 0.5015], ["Al", "4e", 0, 0.623, 0.25]], "relaxed_in": "r²SCAN", "starting_structure": "a calculated one from the Alexandria database"}, "values": {"filled_shells": {"Cu 3d": {"electrons_per_atom": 9.8, "centre_eV": -2.98, "lower_mark_eV": -3.5, "upper_mark_eV": -2.4}, "Al 3p": {"electrons_per_atom": 3.2, "centre_eV": -1.89, "lower_mark_eV": -4.3, "upper_mark_eV": -0.2}}, "states_at_the_fermi_level_per_eV_per_atom": 0.59, "mean_states_per_eV_per_atom_in_ranges_from_the_fermi_level": {"−1.5 to 0 eV": 0.52, "−0.3 to 0 eV": 0.66, "0 to 0.3 eV": 0.44, "0 to 1.5 eV": 0.63}, "shares_at_the_fermi_level_percent": {"Sr 4d": 40, "Al 3p": 34, "Cu 3d": 8, "the rest": 18}, "states_at_the_fermi_level_per_eV_per_atom_of_its_element": {"Sr 4d": 0.59, "Cu 3d": 0.11, "Al 3p": 1.0}}, "ground_state": {"method": "r²SCAN", "program": "our DFT code", "energy_above_hull_meV_per_atom": 70, "magnetic_order": "none"}, "notes_on_the_results": {"notes": ["Within 1.5 eV of the Fermi level the density of states, per eV and atom and averaged over about 0.1 eV, is highest (1.08) at +1.45 eV. Within 1.5 eV of the Fermi level it is lowest (0.38) at −0.65 eV.", "The remaining notes are on the crystal's structure and ground state.", "Another structure of this formula, one from Alexandria in space group R-3m, lies 49 meV per atom below the crystal."]}, "run_times": {"this_property": ["Our DFT code, r²SCAN single point with density of states, 2 runs (10 atoms, 245 k-points, 1,521-point k-mesh for the density of states): 51 to 56 s each on 16 vCPUs (Intel Xeon).", "Of these, the runs added for the analysis of the shells (methods run: r²SCAN) used 15 vCPU-minutes.", "Of these, the runs added for the analysis of the Fermi level (methods run: r²SCAN) used 14 vCPU-minutes.", "A calculation may also rest on runs that weren't added for it."]}}